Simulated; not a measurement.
{"formula": "Ge", "space_group": "Fd-3m", "property": "point defect", "of": {"defect": "W on Ge's site"}, "method": {"name": "HSE06 supercell at one k-point, with the atoms relaxed from where r²SCAN left them after a search in PBEsol, and corrected for its size, with r²SCAN's changes of energy in a larger supercell of 128 atoms", "program": "VASP 6.6.1, with our DFT code for the band gap and the permittivities, and pydefect 0.10.1 for the correction", "known_error": "Twelve levels of V to Ni in five semiconductors, none an oxide or halide, lay 0.2 eV too near the valence band on average and up to 0.75; those tests had no larger supercell, no relaxation in the hybrid and no 4d or 5d guest. This method failed a later check on impurities in Ge, which was that check's only host with a gap under 1 eV. It missed 9 of 19 measured levels, and we allowed at most a fifth. With each missed one put at a band edge, it was off by 31% of the gap on average, and a guess of mid-gap by 24%. That leaves out 11 more, which it hadn't settled or hadn't been run for."}, "notes": ["Where W has a partly filled d or f shell, its levels are less sure, since its starting structures and spins come from semilocal functionals, and a hybrid too can misplace such a shell.", "Each charge's spin was chosen at a k-point that splits degenerate levels, and in PBEsol unless another came close there, so a higher one may be the true one. Only the nearest neighbours are listed, so longer bonds may be left out.", "Spin–orbit coupling is left out, though it is strong in the 5d shell of W, so any level or spin that involves that shell is less sure."], "caution": "Some of these results are doubtful; see the notes after them.", "values": {"host_band_gap_eV": 0.77, "stable_charges": [0], "further_charges_may_be_stable": true, "transition_levels": []}, "structure": {"origin_choice": 2, "cell": {"a": 5.673}, "sites": [["Ge", "8a", 0.125, 0.125, 0.125]], "relaxed_in": "r²SCAN", "starting_structure": "a measured one from the Crystallography Open Database"}, "ground_state": {"method": "r²SCAN", "program": "our DFT code", "energy_above_hull_meV_per_atom": 0, "magnetic_order": "none"}, "notes_on_the_results": {"notes": ["Charges from +2 to −4 were calculated, in a supercell of 54 atoms whose images lie 12.0 Å apart. There, at one mean-value k-point, away from Γ, VASP relaxed 34 defect structures with PBEsol, and then, with r²SCAN, the best at each charge that the defect held. A relaxation stops, often at its first step in the second functional, once it is predicted to gain under 4 meV more in the first or 8 meV in the second, and that gain is counted. One that runs out of steps may have up to 50 meV left. The size correction (after Kumagai and Oba) uses a static permittivity of 17.5. Across a direct gap of only 0.37 eV that permittivity may be too large, and so the correction too small.", "VASP then relaxed the perfect cell and seven of the defect's structures in HSE06, on the same lattice. The perfect cell's atoms hardly moved. The valence-band top is the perfect cell's highest level, moved by r²SCAN's step from its k-point to the true top, and the gap of 0.8 eV is HSE06's by our DFT code.", "With r²SCAN, VASP also relaxed the states that are stable or nearly so in a larger supercell, of 128 atoms whose images lie 16.0 Å apart, and corrected them likewise. That changed their energies by 0.00 eV at 0, −0.02 eV at −1 and +0.07 eV at −2. HSE06 wasn't run in that cell, and its energies at those charges are given the same changes.", "The defect is neutral at every Fermi level, with no level found in the gap. No positive state was found to be stable in the gap. No negative state was found to be stable in the gap (though −1 misses by under 0.01 eV).", "Counting from the valence-band top, the study from r²SCAN's energies, in the same gap, has (0/−1) at 0.64 eV.", "At a charge of 0, with two unpaired electrons and 86% of the atoms' spin on one W, it has 4 Ge at 2.48 Å, where Ge had 4 Ge at 2.46 Å.", "The defect's own relaxation in HSE06 gained 0.04 eV at +2, 0.00 eV at 0, 0.00 eV at −1, 0.00 eV at −2, 0.02 eV at −3 and 0.01 eV at −4.", "In r²SCAN another spin lay about as low at a charge of −1. The hybrid may not have been run with that spin, so such a charge may be more stable than it seems here.", "The functionals r²SCAN and HSE06 disagree on whether this defect can turn negative (an acceptor level): in r²SCAN it is stable at a charge of 0 and −1; in HSE06 at 0. A level counts here however deep it is, and needn't dope the crystal. Further charges may be stable in each. No level has a value in two of them. These results aren't independent: the hybrid starts from r²SCAN's structures and spins and tries no other charge, and r²SCAN takes HSE06's band edges. The defect wasn't calculated in DD-RSH-CAM.", "Across a series of dopants on Ge's site in this crystal, r²SCAN, HSE06 and DD-RSH-CAM mostly agree on the trend of the levels that all three give as values. Among 17 dopants, 51 pairs of those levels have the same charges and lie at least 5% of the gap apart in some functional, and all three put 48 of these pairs in the same order. That leaves out any level that one of them doesn't settle, on which they may agree less. On whether a dopant can turn positive, negative, both or neither anywhere in the gap, they agree for 21 of the 24 whose stable charges all three give.", "The remaining notes are on the crystal's structure and ground state.", "In r²SCAN, a gap as narrow as this crystal's is often half the real one, or less."]}, "run_times": {"this_property": ["Our DFT code, r²SCAN single point (2 atoms, 6×6×6 k-mesh): 4 s on 4 vCPUs (Intel Xeon).", "Our DFT code, HSE06 single point with band energies (2 atoms, 7×7×7 k-mesh, bands at 3 k-points): 10 s on 16 vCPUs (AMD EPYC).", "Our DFT code, r²SCAN single point with band energies (2 atoms, 7×7×7 k-mesh, bands at 4 k-points): 5 s on 4 vCPUs (Intel Xeon).", "Our DFT code, r²SCAN DFPT Γ-point phonons, permittivity and Born charges with their ground state (2 atoms, 9×9×9 k-mesh, further k-points of its own for the field's response): 20 s on 4 vCPUs (Intel Xeon).", "pydefect, finite-size charge corrections, 45 runs: 2 to 5 s each on 4 vCPUs (AMD EPYC), summing to 1.9 min.", "Its runs, timed or not, include those on the perfect crystal, and the semilocal search for the defect's structures."]}}